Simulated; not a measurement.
{"formula": "Hf3C2N", "space_group": "Immm", "property": "surface energy and work function", "of": {"face": "(0 1 1)", "termination": "half a plane of N, with Hf at 0.70 Å beneath it as cut"}, "method": {"name": "r²SCAN on a slab", "program": "dft", "known_error": "In our r²SCAN tests, work functions were 0.2 eV too low on average and up to 0.7 (37 faces of 16 crystals), and five elements' mean surface energies within 21% of measurement; compounds' are untested."}, "notes": ["The surface stress is rough: in our test on one face of a metal, it went from 0.8 to 1.9 N/m with the mesh and the thickness.", "The cut leaves half of one plane on each side, and a face that ends in a whole plane can have very different values.", "The cut breaks 39.8 Hf–Hf (3.24 to 3.29 Å), 17.1 Hf–N (2.30 to 2.32 Å) and 11.4 Hf–C (2.30 Å) bonds per nm², for the two new faces together.", "The slab is bare and stoichiometric. A learned potential (PET-OMat) chose its cut and starting positions, from which r²SCAN relaxed it. A reconstruction may have been missed, and no other thickness was tried.", "The values leave out spin–orbit coupling."], "values": {"surface_energy_J_per_m2": 2.75, "work_function_eV": 3.58, "tensile_surface_stress_averaged_over_directions_N_per_m": 0.1, "outer_atoms_move_out_from_slab_middle_A": {"N": -0.21}}, "structure": {"cell": {"a": 3.257, "b": 4.599, "c": 9.773}, "sites": [["Hf", "2a", 0, 0, 0], ["Hf", "4i", 0, 0, 0.3316], ["C", "4j", 0.5, 0, 0.167], ["N", "2d", 0.5, 0, 0.5]], "relaxed_in": "r²SCAN", "starting_structure": "a calculated one from the Alexandria database", "slab": {"atoms": 48, "thickness_A": 16.6, "surface_cell": {"a": 5.64, "b": 6.51, "gamma": 106.8}}}, "ground_state": {"method": "r²SCAN", "program": "dft", "energy_above_hull_meV_per_atom": 0, "magnetic_order": "none"}, "notes_on_the_results": {"notes": ["Another cut of this face gives 3.04 J/m², as the mean of its two sides."]}, "run_times": {"this_property": ["The learned potential PET-OMat, first guess at the structure, which DFT may not use (6 atoms): 7 s on 4 vCPUs (AMD EPYC).", "The learned potential PET-OMat, screening and relaxations of candidate slabs, 3 runs (at most 112 atoms): from 35 s (1 face) to 1.9 min (14 faces) on 16 vCPUs (AMD EPYC), summing to 3.3 min.", "r²SCAN relaxation in a fixed cell, 4 runs (cell with vacuum): from 30 s (36 atoms, 48 k-points, 5 steps) to 2.6 min (24 atoms, 84 k-points, 6 steps) on 16 vCPUs, summing to 6.1 min.", "r²SCAN single point, 7 runs: from 44 s (6 atoms, 2,958 k-points) to 3.7 min (48 atoms, 90 k-points, cell with vacuum) on 16 vCPUs, summing to 11 min.", "r²SCAN single point (6 atoms, 2,720 k-points): 92 s on 4 vCPUs (Intel Xeon).", "Together these used 5.6 vCPU-hours.", "These runs were for 4 cuts of its faces together."]}}